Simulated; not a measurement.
{"material": "amorphous La₂O₃", "defect": "Al in place of La", "method": "These results are calculated by density functional theory, in the hybrid HSE06 unless a key names another functional. The film is modelled by 6 periodic cells, with no surface, which were chosen from 9 for a low energy and a wide gap. First the learned potential PET-MAD-S 1.6 quenched them from the melt at about 400 K/ps, with springs to keep hot anions from pairing. r²SCAN then aged each by keeping whichever of over 100 local disturbances lowered it, and r²SCAN+rVV10 relaxed it to zero stress. Plain r²SCAN then relaxed its atoms once more. Each site is a random La atom of a cell. The film only relaxes about the defect, and isn't melted or annealed with it, so an impurity that was there during growth may be bonded otherwise. Our plane-wave PAW DFT code relaxed each charge at fixed volume and spin, first in r²SCAN (500 eV) from distorted starts and from the neighbouring charges' structures, and then in HSE06 (450 eV) from the best of those, at Γ. Spin–orbit coupling and zero-point motion are left out. Charged cells have Kumagai and Oba's correction, and vertical levels that of Gake et al., both in our own code, with the film's dielectric constants from perturbation theory in r²SCAN, at Γ in one to three of its cells.", "known_error": "In our tests, mostly on vacancies, H and main-group guests in oxides and nitrides, a site's thermodynamic level in HSE06 moved by 0.05 eV in VASP at the same structures (root mean square), by 0.2 in a cell four times as large, and by 0.2 with 60% more starts, which moved a mean of six sites by 0.1. Most hardly moved, and a few by 1 eV or more. Those starts moved HSE06's vertical levels by 0.4 eV, and formation energies in both HSE06 and r²SCAN by 0.2, apart from two sites in Si₃N₄. Where we compared them, HSE06's gaps of such cells lay from about 1.5 eV under measured ones (SiO₂ and AlN) to about 1 over (Nb₂O₅), so whether a level near an edge is in a real film's gap isn't settled.", "check_against_measurements": "In HSE06, eleven vertical levels in amorphous oxides were 0.9 eV from measured absorption, photoemission and detrapping energies (root mean square), which misses our bar of 0.6, though an absorption also has the attraction that these leave out. The error in a change was 1.2 eV, against 2.1 for predicting none. HSE06's thermodynamic levels in two silicate glasses failed against redox potentials in melts: under 80% of pairs were in order, and changes were worse than predicting none. A melt compensates each charge and these cells don't, and the errors follow the defect's charge, by about 1 eV for each unit.", "definitions": "A level is the Fermi level at which two relaxed charges are equal in energy, whatever barrier lies between them. A vertical level keeps the atoms of its first charge, and has no attraction between electron and hole. Each method's edges are its own highest filled and lowest empty levels of the same cell with nothing added. They can be tail states, and they and the film's own traps can lie on the miscoordinated atoms that a fast quench leaves. U is the level at which a charge gains an electron less that at which it loses one. It is given only at sites where every carrier is on or beside the defect, and the spin on the Al changes in both steps with no bond between anions made or broken, so its mean needn't be the difference of the mean levels. A carrier counts as spread if under about half of it lies in a sphere of 15 atoms' volume. So small a cell can't hold a shallow, hydrogen-like state. A state with no unpaired electron is spin-restricted. Each method has its own state of each charge, which is the lowest that it found, except that one with a spread carrier has to be 0.7 eV lower to count, and one with a carrier trapped elsewhere 0.5 eV. Charges that weren't tried can be lower, as the film itself can trap further carriers. A bond is any contact within 0.45 Å of the covalent radii's sum that no third atom bridges at over 80°. Formation energies have the Fermi level at the method's own valence edge, and exchange atoms with fcc Al and double hcp La. They leave out what the glass itself gained, where undoing the defect shows a gain. If the Al held all the change, its formal valence would be the charge plus 3.", "charges_tried": ["+1", "0", "−1"], "sites": 6, "levels": [{"charges": "+1/0", "above_valence_edge_in_hse06_ev": {"mean": 0.76, "standard_deviation": 0.25, "sites": 6}, "below_conduction_edge_in_hse06_ev": {"mean": 4.0, "standard_deviation": 0.31, "sites": 6}, "above_valence_edge_by_site_in_hse06_ev": [0.82, 0.29, 0.85, 0.8, 1.06, 0.74], "above_valence_edge_where_all_carriers_are_on_or_beside_the_defect_in_hse06_ev": {"mean": 0.65, "standard_deviation": 0.31, "sites": 3}, "above_valence_edge_in_r2scan_ev": {"mean": 0.1, "standard_deviation": 0.23, "sites": 6}, "notes_on_hse06": ["At 3 of the 6 sites a carrier lies mainly on the film's atoms beyond the defect's first neighbours at charge +1, in a trap that the film has anyway or that the defect made.", "At 3 of the 6 sites the spin changes on the atoms beside the Al, and hardly on the Al itself."]}, {"charges": "0/−1", "above_valence_edge_in_hse06_ev": {"mean": 4.09, "standard_deviation": 0.18, "sites": 6}, "below_conduction_edge_in_hse06_ev": {"mean": 0.67, "standard_deviation": 0.22, "sites": 6}, "above_valence_edge_by_site_in_hse06_ev": [4.08, 3.97, 4.33, 4.21, 3.81, 4.11], "above_valence_edge_in_r2scan_ev": {"mean": 3.3, "standard_deviation": 0.16, "sites": 6}, "notes_on_hse06": ["At all 6 sites a carrier lies mainly on the film's atoms beyond the defect's first neighbours at charge −1, in a trap that the film has anyway or that the defect made."]}], "vertical_levels": [{"from_charge": "+1", "to_charge": "0", "above_valence_edge_in_hse06_ev": {"mean": 2.29, "standard_deviation": 0.57, "sites": 3}, "below_conduction_edge_in_hse06_ev": {"mean": 2.48, "standard_deviation": 0.62, "sites": 3}, "above_valence_edge_by_site_in_hse06_ev": [null, 1.64, 2.58, 2.66, null, null], "notes_on_hse06": ["At 3 of the 6 sites there is no value, as a carrier lay away from the defect, the orbital nearest the gap wasn't the defect's, the changed state wasn't found on it, or a calculation failed. The mean leaves such sites out."]}], "states_in_hse06": [{"charge": "+1", "sites_by_where_its_carriers_lie": {"some trapped elsewhere in the film": 3, "on or beside the defect": 3}, "sites_where_it_is_the_lowest_of_the_charges_tried_somewhere_in_the_gap": 6, "sites_by_unpaired_electrons": {"1": 6}, "sites_by_element_with_most_spin": {"O": 6}, "the_guests_spin_and_bonds_are_of": "the 3 of these sites with no carrier elsewhere", "spin_on_the_added_Al_where_the_state_has_unpaired_electrons": {"mean": -0.01, "standard_deviation": 0.0, "sites": 3}, "bonds_of_the_added_Al": {"O": {"mean_number": 4.0, "mean_length_angstrom": 1.78}}, "formation_energy_in_r2scan_ev": {"mean": 0.77, "standard_deviation": 0.47, "sites": 6}}, {"charge": "0", "sites_where_it_is_the_lowest_of_the_charges_tried_somewhere_in_the_gap": 6, "sites_by_unpaired_electrons": {"0": 6}, "bonds_of_the_added_Al": {"O": {"mean_number": 4.0, "mean_length_angstrom": 1.79}}, "formation_energy_in_r2scan_ev": {"mean": 0.87, "standard_deviation": 0.55, "sites": 6}}, {"charge": "−1", "sites_by_where_its_carriers_lie": {"some trapped elsewhere in the film": 6}, "sites_where_it_is_the_lowest_of_the_charges_tried_somewhere_in_the_gap": 6, "sites_by_unpaired_electrons": {"1": 6}, "sites_by_element_with_most_spin": {"La": 6}, "spin_on_the_added_Al_where_the_state_has_unpaired_electrons": {"mean": 0.0, "standard_deviation": 0.0, "sites": 6}, "bonds_of_the_added_Al": {"O": {"mean_number": 4.0, "mean_length_angstrom": 1.79}}, "formation_energy_in_r2scan_ev": {"mean": 4.18, "standard_deviation": 0.41, "sites": 6}}], "film": {"cells": 6, "atoms_in_a_cell": {"La": 42, "O": 63}, "atoms_of_all_its_cells_by_number_of_bonds_in_r2scan": {"La": {"5": 21, "6": 139, "7": 86, "8": 6}, "O": {"3": 15, "4": 277, "5": 82, "6": 4}}, "density_in_r2scan_rvv10_g_per_cm3": 6.2, "static_dielectric_constant_in_r2scan": 27.33, "electronic_dielectric_constant_in_r2scan": 4.31, "gap_in_hse06_ev": 4.76, "gap_in_r2scan_ev": 3.74, "cells_found_to_trap_one_hole_stably_with_nothing_added_in_hse06": "6 of 6", "level_of_that_hole_above_valence_edge_in_hse06_ev": {"mean": 0.87, "standard_deviation": 0.08, "sites": 6}, "cells_found_to_trap_one_electron_stably_with_nothing_added_in_hse06": "6 of 6", "level_of_that_electron_above_valence_edge_in_hse06_ev": {"mean": 4.09, "standard_deviation": 0.18, "sites": 6}}, "run_times": ["a batch of r²SCAN relaxations in our DFT code, 110 runs (105 atoms): 15 to 1,028 s each on 16 vCPUs (AMD EPYC).", "a batch of HSE06 relaxations in our DFT code, 47 runs (105 atoms): 50 to 1,880 s each on 16 vCPUs (AMD EPYC).", "a batch of HSE06 single points in our DFT code, 3 runs (105 atoms): 42 to 58 s each on 16 vCPUs (AMD EPYC)."]}